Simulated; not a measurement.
{"material": "PtS₂ on WSSe", "family": "stacked monolayers of transition-metal dichalcogenides", "design": {"first": "WSSe", "second": "PtS2"}, "what": "The band offsets of one monolayer on another. The barrier for an electron is the second sheet's conduction edge less the first's, and for a hole the first's valence edge less the second's. Where a sheet's two faces are of different elements, the one named last faces the other sheet. A polar sheet's free structure may be given either way up. No sheet's stability was tested. Structures are Cartesian, in Å.", "method": "Each free sheet is relaxed in r²SCAN+rVV10 within its structure type, after a rough relaxation in PBEsol. Its band edges against the vacuum are HSE06's, with r²SCAN's shift by spin–orbit coupling. A slightly strained common cell, relaxed in r²SCAN+rVV10, adds the dipole that joining makes. It stands for a twisted or incommensurate stack, on which the spacing and binding depend. The sheets' mixing of states and screening of each other are left out, as are excitons, and an alloy is one ordered cell. All is in VASP, without spin polarisation.", "check_against_measurements": {"summary": "Five measured barriers for electrons, all between dichalcogenides of Mo, W or Pt, were missed by 0.07 eV on average, and the difference between two that share a sheet by 0.13 eV, against 0.29 for predicting no change. Three are differences of excitons' energies that neglect their binding, so are probably too small (Baranowski 2017, Catanzaro 2023, Zhao 2024), one is converted from a valence offset (Li 2021, with Goryca 2019's gaps), and the only one from tunnelling spectra was missed by 0.26 eV (Zhang 2025). No polar sheet, no sheet of Zr, Hf or Pd, and no gap or binding energy was checked.", "properties": {"barrier for electrons": {"bar": "missed, with only five measured junctions and four independent changes, where it asks for six of each (their error in a change was 0.13 eV, against 0.29 for predicting none)", "least_change_taken_as_resolved": "0.3 eV"}}, "failed": {"barrier for holes": "an error in a change of 1.12 eV, against a bar of 0.35 and 1.07 for predicting no change, mostly through three doubtful measurements among nine"}}, "first": {"name": "WSSe", "formula": "WSeS", "structure_type": "trigonal prisms, like MoS₂", "edges_against_the_facing_vacuum_eV": {"r2SCAN": {"valence": -5.272, "conduction": -3.432}, "HSE06": {"valence": -5.459, "conduction": -3.272}, "HSE06_with_spin_orbit_shift": {"valence": -5.229, "conduction": -3.325}}, "edges_in_this_cell's_zone": ["K", "K"], "gap_eV": 1.904, "least_direct_gap_eV": 1.904, "vacuum_rise_from_far_to_facing_side_eV": -0.709, "before_relaxing": {"symbols": ["S", "W", "Se"], "cell": [[3.1702, 0.0, 0.0], [-1.5851, 2.745474, 0.0], [0.0, 0.0, 17.387262]], "positions": [[0.0, 1.830316, 7.0], [0.0, 0.0, 8.583144], [0.0, 1.830316, 10.387262]]}, "relaxed": {"symbols": ["S", "W", "Se"], "cell": [[3.237731, 0.0, 0.0], [-1.618866, 2.803957, 0.0], [0.0, 0.0, 17.230382]], "positions": [[-0.0, 1.869305, 7.0], [-0.0, 0.0, 8.529773], [-0.0, 1.869305, 10.230382]]}}, "second": {"name": "PtS2", "formula": "PtS2", "structure_type": "octahedra, like CdI₂", "edges_against_the_facing_vacuum_eV": {"r2SCAN": {"valence": -6.638, "conduction": -4.574}, "HSE06": {"valence": -7.033, "conduction": -4.344}, "HSE06_with_spin_orbit_shift": {"valence": -6.944, "conduction": -4.323}}, "edges_in_this_cell's_zone": ["0.49 Å⁻¹ from Γ", "0.46 Å⁻¹ from Γ"], "gap_eV": 2.621, "least_direct_gap_eV": 2.742, "vacuum_rise_from_far_to_facing_side_eV": -0.0, "before_relaxing": {"symbols": ["S", "Pt", "S"], "cell": [[3.4463, 0.0, 0.0], [-1.72315, 2.984583, 0.0], [0.0, 0.0, 16.719636]], "positions": [[-0.0, 1.989722, 7.0], [0.0, 0.0, 8.359818], [1.72315, 0.994861, 9.719636]]}, "relaxed": {"symbols": ["S", "Pt", "S"], "cell": [[3.526141, 0.0, 0.0], [-1.76307, 3.053728, 0.0], [0.0, 0.0, 16.491463]], "positions": [[-0.0, 2.035818, 7.0], [-0.0, 0.0, 8.245732], [1.76307, 1.017909, 9.491463]]}}, "alignment": "type II, with electrons in PtS₂ and holes in WSSe, 1.03 eV apart", "barriers_from_first_into_second_eV": {"electron": -0.877, "hole": 1.594}, "stack": {"principal_strains": [[-0.0196, -0.0196], [0.0208, 0.0208]], "spacing_A": 3.467, "rigid_binding_meV_per_A2": 16.5, "rise_of_second_sheet_by_the_dipole_eV": 0.12, "before_relaxing": {"symbols": ["S", "W", "Se", "S", "W", "Se", "S", "W", "Se", "S", "W", "Se", "S", "W", "Se", "S", "W", "Se", "S", "W", "Se", "S", "W", "Se", "S", "W", "Se", "S", "Pt", "S", "S", "Pt", "S", "S", "Pt", "S", "S", "Pt", "S", "S", "Pt", "S", "S", "Pt", "S", "S", "Pt", "S"], "cell": [[9.523178, 0.0, 0.0], [-4.761589, 8.247313, 0.0], [0.0, 0.0, 23.060845]], "positions": [[0.0, 1.832737, 7.0], [0.0, 0.0, 8.529773], [0.0, 1.832737, 10.230382], [-1.587196, 4.581841, 7.0], [-1.587196, 2.749104, 8.529773], [-1.587196, 4.581841, 10.230382], [-3.174392, 7.330945, 7.0], [-3.174393, 5.498209, 8.529773], [-3.174392, 7.330945, 10.230382], [3.174393, 1.832737, 7.0], [3.174393, 0.0, 8.529773], [3.174393, 1.832737, 10.230382], [1.587197, 4.581841, 7.0], [1.587196, 2.749104, 8.529773], [1.587197, 4.581841, 10.230382], [0.0, 7.330945, 7.0], [-0.0, 5.498209, 8.529773], [0.0, 7.330945, 10.230382], [6.348785, 1.832737, 7.0], [6.348785, 0.0, 8.529773], [6.348785, 1.832737, 10.230382], [4.761589, 4.581841, 7.0], [4.761589, 2.749104, 8.529773], [4.761589, 4.581841, 10.230382], [3.174393, 7.330945, 7.0], [3.174393, 5.498209, 8.529773], [3.174393, 7.330945, 10.230382], [5.071589, 2.919105, 16.060845], [5.751816, 4.88275, 14.815113], [3.711136, 4.490021, 13.569382], [0.990228, 7.631855, 16.060845], [6.432043, 1.348188, 14.815113], [4.391363, 0.955458, 13.569382], [1.670454, 4.097293, 16.060845], [2.350681, 6.060938, 14.815113], [0.310001, 5.668209, 13.569382], [2.350681, 0.56273, 16.060845], [3.030908, 2.526375, 14.815113], [0.990228, 2.133646, 13.569382], [-1.73068, 5.27548, 16.060845], [-1.050454, 7.239126, 14.815113], [-3.091134, 6.846396, 13.569382], [8.472724, 1.740917, 16.060845], [-0.370227, 3.704563, 14.815113], [7.11227, 3.311834, 13.569382], [4.391362, 6.453668, 16.060845], [0.31, 0.17, 14.815113], [3.030909, 8.024584, 13.569382]]}, "relaxed": {"symbols": ["S", "W", "Se", "S", "W", "Se", "S", "W", "Se", "S", "W", "Se", "S", "W", "Se", "S", "W", "Se", "S", "W", "Se", "S", "W", "Se", "S", "W", "Se", "S", "Pt", "S", "S", "Pt", "S", "S", "Pt", "S", "S", "Pt", "S", "S", "Pt", "S", "S", "Pt", "S", "S", "Pt", "S"], "cell": [[9.523178, 0.0, 0.0], [-4.761589, 8.247313, 0.0], [0.0, 0.0, 23.16371]], "positions": [[-0.000697, 1.834471, 7.001233], [-0.001256, 0.00047, 8.550053], [-0.005391, 1.830867, 10.279469], [-1.586393, 4.581799, 7.003635], [-1.588427, 2.749778, 8.556765], [-1.585903, 4.584693, 10.284591], [-3.173047, 7.331284, 7.0], [6.350515, 5.498894, 8.554087], [-3.17546, 7.335574, 10.272565], [3.175237, 1.834126, 7.00426], [3.17531, 0.001501, 8.555205], [3.171503, 1.834462, 10.285235], [1.587157, 4.581205, 7.003829], [1.585762, 2.74928, 8.556951], [1.58865, 4.579958, 10.28577], [0.000376, 7.331153, 7.003781], [0.001042, 5.498508, 8.557957], [0.00013, 7.33186, 10.285015], [6.347747, 1.833093, 7.004501], [6.348595, -0.000732, 8.556263], [6.348905, 1.83068, 10.286277], [4.762506, 4.580057, 7.003359], [4.762003, 2.748762, 8.558646], [4.767156, 4.583237, 10.280745], [3.173056, 7.329744, 7.000473], [3.17502, 5.495907, 8.554597], [3.17638, 7.325224, 10.275152], [5.07129, 2.919245, 16.16371], [5.750932, 4.881831, 14.955114], [3.70663, 4.491301, 13.748924], [0.98994, 7.631892, 16.162348], [6.431109, 1.349365, 14.956495], [4.393464, 0.953459, 13.745509], [1.670469, 4.097701, 16.161106], [2.349185, 6.061264, 14.953341], [0.308335, 5.667872, 13.74339], [2.351714, 0.56194, 16.161756], [3.031116, 2.526004, 14.954905], [0.995268, 2.134645, 13.747992], [-1.731187, 5.274599, 16.162385], [-1.049719, 7.237604, 14.95411], [-3.090731, 6.841399, 13.754686], [8.472829, 1.742771, 16.162029], [-0.369945, 3.704902, 14.95184], [7.112455, 3.310487, 13.745601], [4.390793, 6.453207, 16.161471], [0.310501, 0.170303, 14.954994], [3.028454, 8.030566, 13.752696]]}}, "run_times": ["r²SCAN+rVV10 relaxation of a free sheet in VASP, on 10×10 k-points (3 atoms): 328 s on 16 vCPUs (Intel Xeon).", "r²SCAN and HSE06 bands of a free sheet in VASP, on 18×18 k-points, 2 runs (3 atoms): 285 to 591 s each on 16 vCPUs (AMD EPYC).", "r²SCAN bands of a free sheet with spin–orbit coupling in VASP, on 36×36 k-points, 2 runs (3 atoms): 313 to 524 s each on 16 vCPUs (AMD EPYC).", "r²SCAN+rVV10 relaxation of a free sheet in VASP, on 9×9 k-points (3 atoms): 196 s on 16 vCPUs (Intel Xeon).", "r²SCAN+rVV10 search for the stack's spacing in VASP, on 3×3 k-points (48 atoms): 1,518 s on 16 vCPUs (AMD EPYC).", "r²SCAN+rVV10 relaxation of the stack in VASP, on 3×3 k-points (48 atoms): 1,924 s on 16 vCPUs (AMD EPYC).", "r²SCAN+rVV10 energy and dipole of the stack in VASP, on 3×3 k-points (48 atoms): 713 s on 16 vCPUs (AMD EPYC).", "r²SCAN+rVV10 energy and dipole of the stack's lower sheet in VASP, on 3×3 k-points (27 atoms): 411 s on 16 vCPUs (AMD EPYC).", "r²SCAN+rVV10 energy and dipole of the stack's upper sheet in VASP, on 3×3 k-points (21 atoms): 460 s on 16 vCPUs (AMD EPYC)."]}